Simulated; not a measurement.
{"formula": "Ag7AlF12", "space_group": "P-1", "property": "dielectric response", "method": {"name": "r²SCAN finite displacements for the vibrations and the Born charges, by forces and Berry phases, and HSE06 perturbation theory for the electronic permittivity, at 0 K, in its magnetic order", "program": "dft", "known_error": "In our tests of this method on magnetic insulators in which HSE06 gave a value, most of them with a U, the electronic permittivity was typically 5% from the measured one (12 crystals, whose mean errors reached 10%), and the static one typically 7% (15, many measured at room temperature, whose mean errors reached 21%), but no tested crystal had a moment on a 4d or 5d metal."}, "notes": ["Perturbation theory here doesn't take r²SCAN with spin, so the electronic permittivity is HSE06's, on the same structure.", "The indices and the reflectance, at normal incidence, hold well below the gap and above the vibrations, and the polarisability is by Clausius and Mossotti's relation. A single permittivity is a mean over directions, and the single index and the reflectance follow from the mean electronic permittivity. The principal indices are listed lowest first, and the birefringence is their spread.", "Tensors have x along a and y in the plane of a and b, and a Born tensor is that of the atom at its site's listed position, with a row for each direction of the field. An element's sites are numbered in the structure's order.", "The listed frequencies are harmonic, at Γ and transverse, with each degenerate set given once. Stability away from Γ wasn't calculated.", "The remaining notes are on the crystal's structure and ground state.", "r²SCAN can choose the wrong magnetic order, or give one to a crystal that really has none."], "caution": "Some of these results are doubtful; see the notes after them.", "values": {"static_permittivity": 12.9, "electronic_permittivity": 4.63, "ionic_permittivity": 8.29, "refractive_index": 2.15, "principal_refractive_indices": [1.657, 2.257, 2.459], "birefringence": 0.802, "reflectance_below_the_gap": 0.133, "electronic_polarisability_Å3_per_formula_unit": 35.5, "static_permittivity_tensor": [[14.0, -1.0, 0.7], [-1.0, 13.7, 0.9], [0.7, 0.9, 11.1]], "electronic_permittivity_tensor": [[5.94, 0.3, 0.01], [0.3, 4.93, 0.75], [0.01, 0.75, 3.01]], "born_charges_e": [{"site": "Ag1", "mean": 1.07, "tensor": [[0.87, -1.24, -0.76], [0.66, 1.49, -1.14], [0.15, 0.18, 0.84]]}, {"site": "Ag2", "mean": 2.13, "tensor": [[2.95, -0.74, -0.55], [1.27, 2.16, -0.25], [0.32, 0.25, 1.29]]}, {"site": "Ag3", "mean": 1.41, "tensor": [[1.43, 0.12, 0.09], [0.16, 1.38, 0.38], [-0.01, -0.06, 1.41]]}, {"site": "Ag4", "mean": 1.09, "tensor": [[1.17, -0.2, -0.1], [0.02, 0.77, -0.08], [-0.1, -0.25, 1.33]]}, {"site": "Al", "mean": 3.27, "tensor": [[2.9, -0.13, -0.31], [0.08, 3.08, 1.97], [0.05, -0.14, 3.83]]}, {"site": "F1", "mean": -1.37, "tensor": [[-1.24, 0.03, 0.04], [-0.02, -1.48, -0.65], [-0.08, -0.09, -1.39]]}, {"site": "F2", "mean": -1.45, "tensor": [[-0.93, 0.68, 0.26], [0.21, -1.84, -0.77], [0.1, -0.34, -1.58]]}, {"site": "F3", "mean": -0.98, "tensor": [[-1.57, 0.17, 0.05], [-1.91, -0.57, 0.52], [-0.62, 0.13, -0.8]]}, {"site": "F4", "mean": -0.71, "tensor": [[-0.51, 0.97, -0.2], [-0.49, -0.98, 0.65], [-0.31, 0.04, -0.64]]}, {"site": "F5", "mean": -1.21, "tensor": [[-1.16, -0.2, -0.01], [0.01, -1.19, -0.68], [0.26, 0.04, -1.29]]}, {"site": "F6", "mean": -1.08, "tensor": [[-2.04, -0.14, 0.96], [0.39, -0.53, 0.47], [0.35, 0.26, -0.66]]}], "infrared_active_frequencies_cm-1": [40, 48, 55, 61, 64, 75, 93, 100, 105, 124, 134, 143, 159, 167, 191, 201, 216, 239, 242, 255, 274, 323, 357, 369, 378, 386, 401, 532, 545, 570], "permittivity_that_each_adds": [0.08, 0.2, 1.06, 0.18, 0.19, 0.59, 0.76, 0.6, 0.33, 0.68, 0.19, 0.31, 0.14, 0.28, 0.32, 0.57, 0.12, 0.09, 0.17, 0.09, 0.25, 0.12, 0.02, 0.09, 0.14, 0.15, 0.17, 0.11, 0.2, 0.08], "other_optical_frequencies_cm-1": [39, 41, 55, 61, 67, 80, 89, 97, 109, 118, 129, 137, 150, 165, 187, 214, 243, 252, 300, 304, 310, 325, 347, 370, 384, 397, 531], "highest_polar_longitudinal_frequency_cm-1": 598}, "structure": {"cell": {"a": 5.931, "b": 6.914, "c": 8.075, "alpha": 105.81, "beta": 100.43, "gamma": 114.91}, "sites": [["Ag", "1a", 0, 0, 0], ["Ag", "2i", 0.2128, 0.4939, 0.8612], ["Ag", "2i", 0.2727, 0.4972, 0.3953], ["Ag", "2i", 0.4909, 0.9732, 0.7507], ["Al", "1b", 0, 0, 0.5], ["F", "2i", 0.028, 0.7476, 0.5017], ["F", "2i", 0.1639, 0.1422, 0.7472], ["F", "2i", 0.196, 0.6566, 0.1779], ["F", "2i", 0.1985, 0.8097, 0.8923], ["F", "2i", 0.3179, 0.1313, 0.4716], ["F", "2i", 0.4012, 0.3308, 0.1473]], "relaxed_in": "r²SCAN", "starting_structure": "a calculated one from the Alexandria database"}, "ground_state": {"method": "r²SCAN", "program": "dft", "energy_above_hull_meV_per_atom": 18, "magnetic_order": "antiferromagnetic"}, "notes_on_the_results": {"notes": ["Of the 8.29 that the ions add to the mean permittivity, 1.06 comes from the vibration at 55 cm⁻¹ (kinetic energy 84% Ag and 14% F), 0.76 from that at 93 cm⁻¹ (56% F and 36% Ag) and 0.68 from that at 124 cm⁻¹ (65% F and 33% Ag). The lowest vibration that adds 0.1 or more is at 48 cm⁻¹ (84% Ag and 13% F), and adds 0.20. The polar vibrations' mean frequency, weighted by what each adds and taken over inverse squares, is 93 cm⁻¹. That leaves out those under 48 cm⁻¹, which together add only 0.08.", "The lowest optical vibration's kinetic energy is 69% Ag and 31% F, and the highest one's 57% Al and 43% F.", "Where the gap without exact exchange is narrow or closed, as it is here, HSE06's electronic permittivity can be far off.", "The structure's symmetry forbids piezoelectricity.", "For comparison, the crystal was relaxed again and calculated wholly in PBEsol, with a U of 5 eV on Ag. Its volume there is 2.4% larger. Its gap on the k-mesh is then 1.19 eV. That gives a mean electronic permittivity of 3.73 and a static one of 10.0, with the lowest vibration at 34 cm⁻¹. That relaxation, and any run in PBEsol with phonons or Berry phases, count in this record's times, but not in its values.", "The remaining notes are on the crystal's structure and ground state.", "The crystal's relaxation began in space group R-3 with 20 atoms in the primitive cell, and didn't keep that symmetry.", "Without a U, the gap in r²SCAN of a compound with moments on an open d shell can be several times too narrow."]}, "run_times": {"this_property": ["r²SCAN finite-difference Γ-point phonons with their ground state (40 atoms, 80 k-points, spin-polarised): 1.8 h on 16 vCPUs (Intel Xeon).", "r²SCAN single point with Berry-phase polarisation, 61 runs (40 atoms, 120 k-points, spin-polarised): 72 s to 6.5 min each on 16 vCPUs, summing to 4.0 h.", "HSE06 single point (40 atoms, 18 k-points, spin-polarised): 2.2 min on 16 vCPUs (Intel Xeon).", "HSE06 DFPT permittivity and Born charges with their ground state (40 atoms, 18 k-points, further k-points of its own for the field's response, spin-polarised): 53 min on 32 vCPUs (AMD EPYC).", "PBEsol+U single point, 3 runs (40 atoms, spin-polarised): from 19 s (24 k-points) to 68 s (80 k-points) on 16 vCPUs (Intel Xeon), summing to 1.8 min.", "PBEsol+U search for the lowest filling of the orbitals (40 atoms, 8 k-points, spin-polarised, light settings): 3.2 min on 4 vCPUs (Intel Xeon).", "PBEsol+U relaxation (40 atoms, 48 k-points, spin-polarised, 13 steps): 3.3 min on 16 vCPUs (Intel Xeon).", "PBEsol+U single point with band energies, 2 runs (40 atoms, 80 k-points, spin-polarised): 63 s (bands at 54 k-points) and 2.4 min (bands at 95 k-points) on 16 vCPUs (Intel Xeon).", "PBEsol+U DFPT Γ-point phonons, permittivity and Born charges with their ground state (40 atoms, 48 k-points, further k-points of its own for the field's response, spin-polarised): 42 min on 16 vCPUs (Intel Xeon).", "Together these used 135 vCPU-hours."]}}